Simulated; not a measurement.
{"formula": "Sc2Co2Si", "space_group": "C2/c", "property": "Bader charges", "method": {"name": "r²SCAN, with Bader's analysis of the density", "program": "our DFT code", "known_error": "In our tests on over 100 crystals, our DFT code's and VASP's mean charges of an element differed by 0.01 e in the median, and by about 0.3 e at most, in perchlorates, where our DFT code's match a calculation with all the electrons."}, "notes": ["A Bader charge is not an oxidation state: in a salt it's usually smaller, and in an alloy it also counts how the atoms share the space.", "Our own script averages the atoms' charges, and gives any maximum of the density on a bond between two like atoms of a non-metal or metalloid to those atoms.", "Electrons between the atoms, as in an electride, count as an atom's unless the density has a maximum there.", "The remaining notes are on the crystal's structure and ground state.", "r²SCAN puts the magnetic metals Cr, Fe and Co too low in energy beside many of their compounds, so one that has been made can seem unstable, most of all where that element is among its competing phases.", "r²SCAN can give a metal moments that are too large, or that the real one lacks, and can choose the wrong order."], "values": {"mean_charges_e": {"Sc": 1.51, "Co": -1.14, "Si": -0.74}, "mean_basin_volumes_Å3": {"Sc": 11.0, "Co": 17.4, "Si": 19.0}}, "structure": {"cell": {"a": 8.654, "b": 5.052, "c": 7.147, "beta": 103.69}, "sites": [["Sc", "8f", 0.148, 0.1468, 0.1471], ["Co", "8f", 0.1365, 0.3585, 0.5029], ["Si", "4e", 0, 0.6315, 0.25]], "relaxed_in": "r²SCAN", "starting_structure": "a calculated one from the Alexandria database"}, "ground_state": {"method": "r²SCAN", "program": "our DFT code", "energy_above_hull_meV_per_atom": 80, "magnetic_order": "antiferromagnetic"}, "run_times": {"this_property": ["Our DFT code, r²SCAN single point with Bader charges (10 atoms, 588 k-points, spin-polarised): 1.9 min on 16 vCPUs (AMD EPYC)."]}}